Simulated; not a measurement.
{"pair": "K–Kr", "atomic_numbers": [19, 36], "series": ["Short-range repulsion between K and another atom", "Short-range repulsion between Kr and another atom"], "about": "The energy of two neutral atoms as they're pushed together, over that of the separate atoms in the same method. It sets how an ion scatters and slows in plasma etching, sputtering and implantation. Each value is that of the lowest electronic state found with the nuclei at rest. A real collision can be too fast to stay in that state, and can eject electrons, and in a solid the neighbours change the last few eV.", "method": "All-electron calculations in PySCF, spin-unrestricted, with scalar relativity (spin-free X2C), Gaussian nuclei, density fitting and no spin–orbit coupling. The basis is Dyall's uncontracted all-electron triple-zeta one, to which we added even-tempered diffuse functions, and d and f functions in its gaps. It has no counterpoise correction. Of the functionals, r²SCAN is the main one, and only ωB97M-V has a term for dispersion.", "search": "At each distance r²SCAN searched the spins and the numbers of filled σ, π, δ and φ orbitals, in the like double-zeta basis, with real orbitals and the symmetry C2v. It moved one electron at a time, tried the neighbouring distances' configurations and orbitals, and tried opposite spins on the two atoms. The other methods ranked up to twelve of its configurations within 2 eV of its lowest, in that basis. Its own lowest few and each of theirs were then run in the triple-zeta basis, where each method gives its lowest. They all start from r²SCAN's orbitals, so they can miss a state that it puts higher or lacks, as where Hartree–Fock would part the two spins further, or slide into another of the same symmetry. No solution's stability was tested, so one may be a saddle point, and too high. For each free atom, up to eight within 2 eV were run in every method. A d-block atom was also run from every high-spin filling of its s and d orbitals, and of their hybrids. Under about 100 eV, Hartree–Fock then made a like search of its own for the pair, and gives the lower of its two results. MP2 and CCSD(T) weren't run on that search's states.", "correlated_methods": "CCSD(T) is unrestricted MP2 in the triple-zeta basis, plus the difference between CCSD(T) and MP2 in the double-zeta one, without its highest empty orbitals. For the pair it's the lowest over the configurations that are lowest in r²SCAN, ωB97M-V or MP2. A run with an amplitude over 0.6 has broken down, and isn't counted, for the pair or for an atom. CCSD(T) also needs the same Hartree–Fock determinant in both bases. So under 100 eV it isn't given where a jump in the difference between their MP2 correlation energies suggests otherwise, as at about 0.2% of points. MP2 and CCSD(T) correlate the outer 27 of the 55 electrons, and are given only at distances where a gap still lies between those and the rest. In MP2 tests of four heavy pairs that freeze shallow shells, that raised the repulsion by up to 4% at 20 to 110 eV, and by up to 16% at a few eV.", "formulas": "ZBL, Kr–C and Molière aren't calculations of this pair. They're the general screened Coulomb formulas that simulators of sputtering and implantation use, with the last two on Firsov's screening length, as in SDTrimSP's manual (Mutzke et al., report IPP 2019-02).", "numerical_checks": "A sample of 89 pairs was searched again, about twice as widely. Atoms with open d shells are the hardest to search, and there is one such atom in 39 of those pairs, and two in 14. Of the sample's 1845 distances, the second search was over 0.05 eV lower at 5 (at worst by 0.08 eV, for Mg–La at 2.2 Å, or 4% of its energy of 2.11 eV), and the first at 4 (at worst by 0.12 eV, for Br–Zr at 2 Å, or 7.1% of its energy of -1.67 eV). At 24 test geometries of 12 pairs, a much finer grid, exact integrals on the same density, and dropping fewer nearly dependent functions each moved r²SCAN's repulsion by at most 0.004 eV, and at most 0.7%.", "lab_check": "This sort of pair hasn't been checked against measurements, which we have only for pairs of noble gases. Pairs of noble gases missed our check against 26 curves of 14 pairs, which were fitted to the scattering of fast beams between 1954 and 1974, and mostly come from one review (Leonas, Sov. Phys. Usp. 15, 266 (1973)). At the middles of those curves, from 0.4 to 78 eV, r²SCAN's closest approach is off by a mean 5.4% (the mark was 5%, the signed mean is +3.7% and the worst 13%), CCSD(T)'s by 5.4% and the ZBL formula's by 9.7%. In its changes between pairs, of a mean 0.61 Å, r²SCAN is off by 21% (the mark was a third), with the right sign in 219 of the 222 over 0.1 Å.", "free_atoms_in_r²SCAN": {"K": {"spin": 1, "highest_filled_level_eV": -2.59}, "Kr": {"spin": 0, "highest_filled_level_eV": -9.65}}, "energies_eV": [{"distance_Å": 0.25, "r²SCAN": 7549.0, "LDA": 7531.2, "PBE0": 7545.9, "ωB97M-V": 7550.7, "Hartree–Fock": 7560.0, "ZBL": 7508.8, "Kr–C": 7533.2, "Molière": 7477.6}, {"distance_Å": 0.3, "r²SCAN": 4927.7, "LDA": 4912.6, "PBE0": 4925.2, "ωB97M-V": 4929.3, "Hartree–Fock": 4937.0, "ZBL": 4899.4, "Kr–C": 4963.3, "Molière": 5080.8}, {"distance_Å": 0.35, "r²SCAN": 3411.6, "LDA": 3398.1, "PBE0": 3409.5, "ωB97M-V": 3413.1, "Hartree–Fock": 3420.6, "ZBL": 3334.5, "Kr–C": 3403.8, "Molière": 3613.9}, {"distance_Å": 0.4, "r²SCAN": 2460.9, "LDA": 2448.6, "PBE0": 2459.5, "ωB97M-V": 2462.6, "Hartree–Fock": 2472.3, "MP2": 2467.9, "CCSD(T)": 2468.7, "ZBL": 2345.5, "Kr–C": 2406.4, "Molière": 2655.7}, {"distance_Å": 0.45, "r²SCAN": 1763.6, "LDA": 1754.0, "PBE0": 1762.4, "ωB97M-V": 1764.8, "Hartree–Fock": 1771.6, "MP2": 1767.2, "CCSD(T)": 1768.0, "ZBL": 1694.3, "Kr–C": 1743.1, "Molière": 1998.3}, {"distance_Å": 0.5, "r²SCAN": 1278.8, "LDA": 1270.9, "PBE0": 1278.0, "ωB97M-V": 1280.0, "Hartree–Fock": 1285.5, "MP2": 1281.1, "CCSD(T)": 1281.9, "ZBL": 1250.8, "Kr–C": 1288.3, "Molière": 1530.4}, {"distance_Å": 0.6, "r²SCAN": 731.8, "LDA": 725.9, "PBE0": 731.6, "ωB97M-V": 733.2, "Hartree–Fock": 738.1, "MP2": 733.4, "CCSD(T)": 734.2, "ZBL": 717.8, "Kr–C": 738.7, "Molière": 931.7}, {"distance_Å": 0.7, "r²SCAN": 459.3, "LDA": 454.6, "PBE0": 459.4, "ωB97M-V": 460.8, "Hartree–Fock": 465.8, "MP2": 460.8, "CCSD(T)": 461.7, "ZBL": 433.9, "Kr–C": 445.8, "Molière": 586.8}, {"distance_Å": 0.8, "r²SCAN": 304.3, "LDA": 300.1, "PBE0": 304.4, "ωB97M-V": 305.7, "Hartree–Fock": 311.1, "MP2": 305.6, "CCSD(T)": 306.6, "ZBL": 272.6, "Kr–C": 279.6, "Molière": 378.1}, {"distance_Å": 0.9, "r²SCAN": 205.7, "LDA": 201.8, "PBE0": 205.7, "ωB97M-V": 206.9, "Hartree–Fock": 212.1, "MP2": 206.8, "CCSD(T)": 207.7, "ZBL": 176.5, "Kr–C": 180.7, "Molière": 247.8}, {"distance_Å": 1.0, "r²SCAN": 139.3, "LDA": 136.1, "PBE0": 139.4, "ωB97M-V": 140.7, "Hartree–Fock": 145.0, "MP2": 140.5, "CCSD(T)": 141.2, "ZBL": 117.0, "Kr–C": 119.5, "Molière": 164.5}, {"distance_Å": 1.1, "r²SCAN": 96.18, "LDA": 93.43, "PBE0": 96.3, "ωB97M-V": 97.4, "Hartree–Fock": 101.2, "MP2": 97.32, "CCSD(T)": 97.82, "ZBL": 79.23, "Kr–C": 80.39, "Molière": 110.3}, {"distance_Å": 1.2, "r²SCAN": 68.8, "LDA": 66.12, "PBE0": 68.78, "ωB97M-V": 69.5, "Hartree–Fock": 73.22, "MP2": 69.61, "CCSD(T)": 69.98, "ZBL": 54.61, "Kr–C": 54.85, "Molière": 74.56}, {"distance_Å": 1.3, "r²SCAN": 50.15, "LDA": 47.7, "PBE0": 49.98, "ωB97M-V": 50.59, "Hartree–Fock": 53.81, "MP2": 50.82, "CCSD(T)": 51.0, "ZBL": 38.25, "Kr–C": 37.84, "Molière": 50.77}, {"distance_Å": 1.4, "r²SCAN": 37.02, "LDA": 34.96, "PBE0": 36.95, "ωB97M-V": 37.54, "Hartree–Fock": 40.51, "MP2": 37.7, "CCSD(T)": 37.97, "ZBL": 27.19, "Kr–C": 26.33, "Molière": 34.77}, {"distance_Å": 1.5, "r²SCAN": 27.21, "LDA": 25.44, "PBE0": 27.15, "ωB97M-V": 27.75, "Hartree–Fock": 30.29, "MP2": 27.73, "CCSD(T)": 28.06, "ZBL": 19.59, "Kr–C": 18.45, "Molière": 23.94}, {"distance_Å": 1.6, "r²SCAN": 20.0, "LDA": 18.48, "PBE0": 19.93, "ωB97M-V": 20.42, "Hartree–Fock": 22.5, "MP2": 20.41, "CCSD(T)": 20.69, "ZBL": 14.3, "Kr–C": 13.01, "Molière": 16.56}, {"distance_Å": 1.8, "r²SCAN": 10.7, "LDA": 9.597, "PBE0": 10.63, "ωB97M-V": 10.93, "Hartree–Fock": 12.27, "MP2": 10.92, "CCSD(T)": 11.09, "ZBL": 7.873, "Kr–C": 6.553, "Molière": 8.007}, {"distance_Å": 2.0, "r²SCAN": 5.611, "LDA": 4.832, "PBE0": 5.569, "ωB97M-V": 5.74, "Hartree–Fock": 6.582, "MP2": 5.697, "CCSD(T)": 5.807, "ZBL": 4.507, "Kr–C": 3.349, "Molière": 3.921}, {"distance_Å": 2.2, "r²SCAN": 2.887, "LDA": 2.347, "PBE0": 2.873, "ωB97M-V": 2.962, "Hartree–Fock": 3.502, "MP2": 2.916, "CCSD(T)": 2.985, "ZBL": 2.664, "Kr–C": 1.731, "Molière": 1.94}, {"distance_Å": 2.4, "r²SCAN": 1.467, "LDA": 1.093, "PBE0": 1.472, "ωB97M-V": 1.514, "Hartree–Fock": 1.87, "MP2": 1.476, "CCSD(T)": 1.518, "ZBL": 1.615, "Kr–C": 0.902, "Molière": 0.967}, {"distance_Å": 2.6, "r²SCAN": 0.743, "LDA": 0.481, "PBE0": 0.759, "ωB97M-V": 0.776, "Hartree–Fock": 1.019, "MP2": 0.75, "CCSD(T)": 0.774, "ZBL": 0.999, "Kr–C": 0.474, "Molière": 0.486}, {"distance_Å": 2.8, "r²SCAN": 0.38, "LDA": 0.192, "PBE0": 0.4, "ωB97M-V": 0.406, "Hartree–Fock": 0.58, "MP2": 0.39, "CCSD(T)": 0.403, "ZBL": 0.628, "Kr–C": 0.25, "Molière": 0.246}, {"distance_Å": 3.0, "r²SCAN": 0.201, "LDA": 0.059, "PBE0": 0.22, "ωB97M-V": 0.223, "Hartree–Fock": 0.353, "MP2": 0.214, "CCSD(T)": 0.219, "ZBL": 0.4, "Kr–C": 0.133, "Molière": 0.125}, {"distance_Å": 3.25, "r²SCAN": 0.098, "LDA": -0.009, "PBE0": 0.112, "ωB97M-V": 0.118, "Hartree–Fock": 0.213, "MP2": 0.113, "CCSD(T)": 0.113, "ZBL": 0.23, "Kr–C": 0.061, "Molière": 0.054}, {"distance_Å": 3.5, "r²SCAN": 0.052, "LDA": -0.033, "PBE0": 0.062, "ωB97M-V": 0.071, "Hartree–Fock": 0.144, "MP2": 0.066, "CCSD(T)": 0.064, "ZBL": 0.134, "Kr–C": 0.028, "Molière": 0.023}], "closest_approach": {"about": "The turning point of a head-on collision with that energy in the centre-of-mass frame, by interpolating each method's energies.", "values": [{"energy_eV": 1, "distance_Å": {"r²SCAN": 2.512, "LDA": 2.422, "PBE0": 2.516, "ωB97M-V": 2.523, "Hartree–Fock": 2.606, "MP2": 2.514, "CCSD(T)": 2.523, "ZBL": 2.6, "Kr–C": 2.368, "Molière": 2.39}, "formulas'_errors_in_%_of_r²SCAN's_distance": {"ZBL": 3.5, "Kr–C": -5.7, "Molière": -4.9}, "of_the_methods_but_Hartree–Fock": {"spread_in_%_of_r²SCAN's_distance": 4.0, "against_ZBL": "all stop the atoms closer together"}}, {"energy_eV": 3, "distance_Å": {"r²SCAN": 2.189, "LDA": 2.133, "PBE0": 2.187, "ωB97M-V": 2.196, "Hartree–Fock": 2.249, "MP2": 2.192, "CCSD(T)": 2.198, "ZBL": 2.154, "Kr–C": 2.033, "Molière": 2.076}, "formulas'_errors_in_%_of_r²SCAN's_distance": {"ZBL": -1.6, "Kr–C": -7.1, "Molière": -5.2}, "of_the_methods_but_Hartree–Fock": {"spread_in_%_of_r²SCAN's_distance": 3.0, "against_ZBL": "they disagree on the sign"}}, {"energy_eV": 10, "distance_Å": {"r²SCAN": 1.821, "LDA": 1.788, "PBE0": 1.819, "ωB97M-V": 1.828, "Hartree–Fock": 1.866, "MP2": 1.827, "CCSD(T)": 1.832, "ZBL": 1.718, "Kr–C": 1.676, "Molière": 1.738}, "formulas'_errors_in_%_of_r²SCAN's_distance": {"ZBL": -5.7, "Kr–C": -8.0, "Molière": -4.6}, "of_the_methods_but_Hartree–Fock": {"spread_in_%_of_r²SCAN's_distance": 2.5, "against_ZBL": "all stop the atoms farther apart"}}, {"energy_eV": 30, "distance_Å": {"r²SCAN": 1.468, "LDA": 1.448, "PBE0": 1.468, "ωB97M-V": 1.474, "Hartree–Fock": 1.503, "MP2": 1.474, "CCSD(T)": 1.478, "ZBL": 1.371, "Kr–C": 1.364, "Molière": 1.439}, "formulas'_errors_in_%_of_r²SCAN's_distance": {"ZBL": -6.6, "Kr–C": -7.1, "Molière": -2.0}, "of_the_methods_but_Hartree–Fock": {"spread_in_%_of_r²SCAN's_distance": 2.0, "against_ZBL": "all stop the atoms farther apart"}}, {"energy_eV": 100, "distance_Å": {"r²SCAN": 1.089, "LDA": 1.081, "PBE0": 1.089, "ωB97M-V": 1.093, "Hartree–Fock": 1.103, "MP2": 1.092, "CCSD(T)": 1.094, "ZBL": 1.04, "Kr–C": 1.044, "Molière": 1.125}, "formulas'_errors_in_%_of_r²SCAN's_distance": {"ZBL": -4.5, "Kr–C": -4.1, "Molière": 3.3}, "of_the_methods_but_Hartree–Fock": {"spread_in_%_of_r²SCAN's_distance": 1.1, "against_ZBL": "all stop the atoms farther apart"}}, {"energy_eV": 300, "distance_Å": {"r²SCAN": 0.804, "LDA": 0.8, "PBE0": 0.804, "ωB97M-V": 0.805, "Hartree–Fock": 0.809, "MP2": 0.805, "CCSD(T)": 0.805, "ZBL": 0.779, "Kr–C": 0.784, "Molière": 0.854}, "formulas'_errors_in_%_of_r²SCAN's_distance": {"ZBL": -3.1, "Kr–C": -2.4, "Molière": 6.3}, "of_the_methods_but_Hartree–Fock": {"spread_in_%_of_r²SCAN's_distance": 0.7, "against_ZBL": "all stop the atoms farther apart"}}, {"energy_eV": 1000, "distance_Å": {"r²SCAN": 0.542, "LDA": 0.541, "PBE0": 0.542, "ωB97M-V": 0.542, "Hartree–Fock": 0.543, "MP2": 0.542, "CCSD(T)": 0.542, "ZBL": 0.539, "Kr–C": 0.544, "Molière": 0.585}, "formulas'_errors_in_%_of_r²SCAN's_distance": {"ZBL": -0.5, "Kr–C": 0.5, "Molière": 8.0}, "of_the_methods_but_Hartree–Fock": {"spread_in_%_of_r²SCAN's_distance": 0.3, "against_ZBL": "all stop the atoms farther apart"}}, {"energy_eV": 3000, "distance_Å": {"r²SCAN": 0.3693, "LDA": 0.3687, "PBE0": 0.3692, "ωB97M-V": 0.3694, "Hartree–Fock": 0.3699, "ZBL": 0.3646, "Kr–C": 0.3678, "Molière": 0.3797}, "formulas'_errors_in_%_of_r²SCAN's_distance": {"ZBL": -1.3, "Kr–C": -0.4, "Molière": 2.8}, "of_the_methods_but_Hartree–Fock": {"spread_in_%_of_r²SCAN's_distance": 0.2, "against_ZBL": "all stop the atoms farther apart"}}]}, "momentum_transfer_cross_section": {"about": "The classical scattering integral of 1 − cos θ over the impact area, at that energy in the centre-of-mass frame, by our own quadrature. A calculated curve counts only where it's positive, so the pair's attraction is left out. The nuclear stopping is the energy that the moving atom loses to one at rest, integrated over the impact area, and so is that area times half its loss in a head-on collision. It's for the elements' mean masses, and leaves out electronic stopping.", "values": [{"energy_eV": 100, "area_Å²": {"r²SCAN": 4.53, "LDA": 4.44, "PBE0": 4.53, "ωB97M-V": 4.56, "Hartree–Fock": 4.69, "MP2": 4.56, "CCSD(T)": 4.58, "ZBL": 4.03, "Kr–C": 4.06, "Molière": 4.64}, "formulas'_errors_in_%_of_r²SCAN's_area": {"ZBL": -11.1, "Kr–C": -10.5, "Molière": 2.4}, "nuclear_stopping": {"K on Kr": {"energy_in_the_laboratory_eV": 147, "eV_Å²": {"r²SCAN": 288.0, "ZBL": 256.0}}, "Kr on K": {"energy_in_the_laboratory_eV": 314, "eV_Å²": {"r²SCAN": 618.0, "ZBL": 549.0}}}}, {"energy_eV": 300, "area_Å²": {"r²SCAN": 2.53, "LDA": 2.51, "PBE0": 2.54, "ωB97M-V": 2.54, "Hartree–Fock": 2.58, "MP2": 2.54, "CCSD(T)": 2.55, "ZBL": 2.33, "Kr–C": 2.37, "Molière": 2.79}, "formulas'_errors_in_%_of_r²SCAN's_area": {"ZBL": -8.0, "Kr–C": -6.6, "Molière": 10.2}, "nuclear_stopping": {"K on Kr": {"energy_in_the_laboratory_eV": 440, "eV_Å²": {"r²SCAN": 484.0, "ZBL": 445.0}}, "Kr on K": {"energy_in_the_laboratory_eV": 943, "eV_Å²": {"r²SCAN": 1040.0, "ZBL": 954.0}}}}, {"energy_eV": 1000, "area_Å²": {"r²SCAN": 1.2, "LDA": 1.19, "PBE0": 1.2, "ωB97M-V": 1.2, "Hartree–Fock": 1.21, "MP2": 1.2, "CCSD(T)": 1.2, "ZBL": 1.17, "Kr–C": 1.19, "Molière": 1.4}, "formulas'_errors_in_%_of_r²SCAN's_area": {"ZBL": -2.4, "Kr–C": -0.6, "Molière": 17.1}, "nuclear_stopping": {"K on Kr": {"energy_in_the_laboratory_eV": 1467, "eV_Å²": {"r²SCAN": 762.0, "ZBL": 743.0}}, "Kr on K": {"energy_in_the_laboratory_eV": 3143, "eV_Å²": {"r²SCAN": 1630.0, "ZBL": 1590.0}}}}, {"energy_eV": 3000, "area_Å²": {"r²SCAN": 0.576, "LDA": 0.574, "PBE0": 0.576, "ωB97M-V": 0.576, "Hartree–Fock": 0.578, "ZBL": 0.562, "Kr–C": 0.573, "Molière": 0.639}, "formulas'_errors_in_%_of_r²SCAN's_area": {"ZBL": -2.4, "Kr–C": -0.5, "Molière": 11.0}, "nuclear_stopping": {"K on Kr": {"energy_in_the_laboratory_eV": 4400, "eV_Å²": {"r²SCAN": 1100.0, "ZBL": 1070.0}}, "Kr on K": {"energy_in_the_laboratory_eV": 9430, "eV_Å²": {"r²SCAN": 2360.0, "ZBL": 2300.0}}}}]}, "electronic_states": {"about": "In r²SCAN. The screening is the energy as a share of the bare nuclei's repulsion. The spin is the excess of electrons with one spin over those with the other, or 2S. Where S² is well over S(S + 1), the determinant mixes several spin states, and its spin needn't be the true ground state's. Other methods' spins are given where their lowest configuration's differs. A dipole is positive if the second atom's end is. The next configuration's energy is over the lowest's, and is given only where one that was run lies within 1 eV. It has to differ in its numbers of σ, π, δ or φ electrons, or of doubly filled orbitals.", "values": [{"distance_Å": 0.25, "screening": 0.192, "electrons": "23 σ, 24 π, 8 δ", "spin": 1, "S²": 0.75, "highest_filled_level_eV": -3.36, "dipole_D": 1.0, "starts_tried": 5}, {"distance_Å": 0.3, "screening": 0.15, "electrons": "23 σ, 24 π, 8 δ", "spin": 1, "S²": 0.75, "highest_filled_level_eV": -3.09, "dipole_D": 0.88, "starts_tried": 6}, {"distance_Å": 0.35, "screening": 0.121, "electrons": "23 σ, 24 π, 8 δ", "spin": 1, "S²": 0.75, "highest_filled_level_eV": -2.89, "dipole_D": 0.58, "starts_tried": 8}, {"distance_Å": 0.4, "screening": 0.0999, "electrons": "23 σ, 24 π, 8 δ", "spin": 1, "S²": 0.75, "highest_filled_level_eV": -2.88, "dipole_D": 0.97, "starts_tried": 8}, {"distance_Å": 0.45, "screening": 0.0806, "electrons": "24 σ, 23 π, 8 δ", "spin": 1, "S²": 0.75, "highest_filled_level_eV": -4.97, "dipole_D": -0.54, "next_configuration_eV": 0.88, "starts_tried": 8}, {"distance_Å": 0.5, "screening": 0.0649, "electrons": "24 σ, 23 π, 8 δ", "spin": 1, "S²": 0.75, "highest_filled_level_eV": -4.43, "dipole_D": -0.63, "starts_tried": 8}, {"distance_Å": 0.6, "screening": 0.0446, "electrons": "24 σ, 23 π, 8 δ", "spin": 1, "S²": 0.75, "highest_filled_level_eV": -4.49, "dipole_D": -0.18, "next_configuration_eV": 0.22, "starts_tried": 8}, {"distance_Å": 0.7, "screening": 0.0326, "electrons": "24 σ, 24 π, 7 δ", "spin": 1, "S²": 0.75, "highest_filled_level_eV": -4.35, "dipole_D": -0.62, "starts_tried": 10}, {"distance_Å": 0.8, "screening": 0.0247, "electrons": "24 σ, 24 π, 7 δ", "spin": 1, "S²": 0.75, "highest_filled_level_eV": -2.89, "dipole_D": -0.48, "starts_tried": 15}, {"distance_Å": 0.9, "screening": 0.0188, "electrons": "24 σ, 24 π, 7 δ", "spin": 1, "S²": 0.75, "highest_filled_level_eV": -1.9, "dipole_D": -0.35, "spin_in_other_methods": {"Hartree–Fock": 3}, "next_configuration_eV": 0.33, "starts_tried": 18}, {"distance_Å": 1.0, "screening": 0.0141, "electrons": "25 σ, 24 π, 6 δ", "spin": 3, "S²": 3.75, "highest_filled_level_eV": -3.03, "dipole_D": 0.3, "next_configuration_eV": 0.89, "starts_tried": 18}, {"distance_Å": 1.1, "screening": 0.0107, "electrons": "25 σ, 24 π, 6 δ", "spin": 3, "S²": 3.75, "highest_filled_level_eV": -2.33, "dipole_D": 0.25, "spin_in_other_methods": {"ωB97M-V": 1, "CCSD(T)": 1}, "next_configuration_eV": 0.39, "starts_tried": 23}, {"distance_Å": 1.2, "screening": 0.00838, "electrons": "26 σ, 24 π, 5 δ", "spin": 1, "S²": 0.78, "highest_filled_level_eV": -2.52, "dipole_D": 0.63, "next_configuration_eV": 0.24, "starts_tried": 20}, {"distance_Å": 1.3, "screening": 0.00662, "electrons": "27 σ, 24 π, 4 δ", "spin": 1, "S²": 0.88, "highest_filled_level_eV": -3.15, "dipole_D": 0.21, "next_configuration_eV": 0.56, "starts_tried": 15}, {"distance_Å": 1.4, "screening": 0.00526, "electrons": "27 σ, 24 π, 4 δ", "spin": 1, "S²": 0.76, "highest_filled_level_eV": -3.09, "dipole_D": -0.63, "starts_tried": 14}, {"distance_Å": 1.5, "screening": 0.00414, "electrons": "27 σ, 24 π, 4 δ", "spin": 1, "S²": 0.75, "highest_filled_level_eV": -2.75, "dipole_D": -1.07, "starts_tried": 12}, {"distance_Å": 1.6, "screening": 0.00325, "electrons": "27 σ, 24 π, 4 δ", "spin": 1, "S²": 0.75, "highest_filled_level_eV": -2.58, "dipole_D": -0.91, "starts_tried": 8}, {"distance_Å": 1.8, "screening": 0.00196, "electrons": "27 σ, 24 π, 4 δ", "spin": 1, "S²": 0.75, "highest_filled_level_eV": -2.44, "dipole_D": -0.16, "starts_tried": 8}, {"distance_Å": 2.0, "screening": 0.00114, "electrons": "27 σ, 24 π, 4 δ", "spin": 1, "S²": 0.75, "highest_filled_level_eV": -2.38, "dipole_D": 0.72, "starts_tried": 8}, {"distance_Å": 2.2, "screening": 0.000645, "electrons": "27 σ, 24 π, 4 δ", "spin": 1, "S²": 0.75, "highest_filled_level_eV": -2.36, "dipole_D": 1.46, "starts_tried": 8}, {"distance_Å": 2.4, "screening": 0.000357, "electrons": "27 σ, 24 π, 4 δ", "spin": 1, "S²": 0.75, "highest_filled_level_eV": -2.35, "dipole_D": 1.95, "starts_tried": 8}, {"distance_Å": 2.6, "screening": 0.000196, "electrons": "27 σ, 24 π, 4 δ", "spin": 1, "S²": 0.75, "highest_filled_level_eV": -2.35, "dipole_D": 2.2, "starts_tried": 8}, {"distance_Å": 2.8, "screening": 0.000108, "electrons": "27 σ, 24 π, 4 δ", "spin": 1, "S²": 0.75, "highest_filled_level_eV": -2.37, "dipole_D": 2.26, "starts_tried": 8}, {"distance_Å": 3.0, "screening": 6.11e-05, "electrons": "27 σ, 24 π, 4 δ", "spin": 1, "S²": 0.75, "highest_filled_level_eV": -2.39, "dipole_D": 2.19, "starts_tried": 8}, {"distance_Å": 3.25, "screening": 3.22e-05, "electrons": "27 σ, 24 π, 4 δ", "spin": 1, "S²": 0.75, "highest_filled_level_eV": -2.42, "dipole_D": 1.96, "starts_tried": 8}, {"distance_Å": 3.5, "screening": 1.86e-05, "electrons": "27 σ, 24 π, 4 δ", "spin": 1, "S²": 0.75, "highest_filled_level_eV": -2.45, "dipole_D": 1.64, "starts_tried": 8}]}, "convergence_with_the_basis": [{"distance_Å": 0.35, "r²SCAN_eV": {"double_zeta": 3439.3, "triple_zeta": 3411.6, "quadruple_zeta": 3408.6}, "triple_over_quadruple_in_%": 0.1}, {"distance_Å": 0.8, "r²SCAN_eV": {"double_zeta": 308.2, "triple_zeta": 304.3, "quadruple_zeta": 303.7}, "triple_over_quadruple_in_%": 0.2}, {"distance_Å": 1.5, "r²SCAN_eV": {"double_zeta": 27.45, "triple_zeta": 27.21, "quadruple_zeta": 27.12}, "triple_over_quadruple_in_%": 0.3}, {"distance_Å": 2.2, "r²SCAN_eV": {"double_zeta": 2.925, "triple_zeta": 2.887, "quadruple_zeta": 2.877}, "triple_over_quadruple_in_%": 0.4}], "against_VASP": {"about": "How close VASP's PAW files can come. These are other runs than those above: r²SCAN without spin and with Fermi smearing of 0.3 eV, for the pair and its atoms, so that both codes treat spin and occupations alike. The values are free energies. VASP had its PBE-made files, a cubic box of 11 Å and the stated cutoff. Its error is against PySCF with all electrons, and includes those of its frozen cores, its overlapping spheres, its cutoff and its box, and that of PySCF's basis. The box's reached 3.5% in tests with Cs, at 3 eV. VASP's error is given as a percentage only where the all-electron repulsion is over 3 eV. A null is a run that didn't converge or finish, as VASP's may not where its spheres overlap far.", "values": [{"distance_Å": 0.9, "all_electrons_eV": 205.7, "VASP_eV": {"K_pv and Kr at 400 eV": 153.3, "K_sv and Kr at 400 eV": 180.1, "K_sv_GW and Kr_GW at 900 eV": 192.1}, "error_in_%": {"K_pv and Kr at 400 eV": -25.4, "K_sv and Kr at 400 eV": -12.4, "K_sv_GW and Kr_GW at 900 eV": -6.6}}, {"distance_Å": 1.0, "all_electrons_eV": 139.9, "VASP_eV": {"K_pv and Kr at 400 eV": 112.9, "K_sv and Kr at 400 eV": 128.1, "K_sv_GW and Kr_GW at 900 eV": 132.5}, "error_in_%": {"K_pv and Kr at 400 eV": -19.3, "K_sv and Kr at 400 eV": -8.4, "K_sv_GW and Kr_GW at 900 eV": -5.2}}, {"distance_Å": 1.1, "all_electrons_eV": 96.42, "VASP_eV": {"K_pv and Kr at 400 eV": 85.52, "K_sv and Kr at 400 eV": 92.96, "K_sv_GW and Kr_GW at 900 eV": 92.78}, "error_in_%": {"K_pv and Kr at 400 eV": -11.3, "K_sv and Kr at 400 eV": -3.6, "K_sv_GW and Kr_GW at 900 eV": -3.8}}, {"distance_Å": 1.2, "all_electrons_eV": 68.59, "VASP_eV": {"K_pv and Kr at 400 eV": 66.74, "K_sv and Kr at 400 eV": 69.12, "K_sv_GW and Kr_GW at 900 eV": 66.83}, "error_in_%": {"K_pv and Kr at 400 eV": -2.7, "K_sv and Kr at 400 eV": 0.8, "K_sv_GW and Kr_GW at 900 eV": -2.6}}, {"distance_Å": 1.3, "all_electrons_eV": 50.22, "VASP_eV": {"K_pv and Kr at 400 eV": 52.61, "K_sv and Kr at 400 eV": 52.11, "K_sv_GW and Kr_GW at 900 eV": 49.38}, "error_in_%": {"K_pv and Kr at 400 eV": 4.7, "K_sv and Kr at 400 eV": 3.8, "K_sv_GW and Kr_GW at 900 eV": -1.7}}, {"distance_Å": 1.4, "all_electrons_eV": 37.04, "VASP_eV": {"K_pv and Kr at 400 eV": 40.95, "K_sv and Kr at 400 eV": 39.1, "K_sv_GW and Kr_GW at 900 eV": 36.77}, "error_in_%": {"K_pv and Kr at 400 eV": 10.6, "K_sv and Kr at 400 eV": 5.6, "K_sv_GW and Kr_GW at 900 eV": -0.7}}, {"distance_Å": 1.5, "all_electrons_eV": 27.24, "VASP_eV": {"K_pv and Kr at 400 eV": 31.21, "K_sv and Kr at 400 eV": 28.92, "K_sv_GW and Kr_GW at 900 eV": 27.2}, "error_in_%": {"K_pv and Kr at 400 eV": 14.6, "K_sv and Kr at 400 eV": 6.2, "K_sv_GW and Kr_GW at 900 eV": -0.1}}, {"distance_Å": 1.6, "all_electrons_eV": 20.02, "VASP_eV": {"K_pv and Kr at 400 eV": 23.43, "K_sv and Kr at 400 eV": 21.19, "K_sv_GW and Kr_GW at 900 eV": 20.02}, "error_in_%": {"K_pv and Kr at 400 eV": 17.1, "K_sv and Kr at 400 eV": 5.9, "K_sv_GW and Kr_GW at 900 eV": 0.0}}, {"distance_Å": 1.8, "all_electrons_eV": 10.69, "VASP_eV": {"K_pv and Kr at 400 eV": 12.66, "K_sv and Kr at 400 eV": 11.17, "K_sv_GW and Kr_GW at 900 eV": 10.66}, "error_in_%": {"K_pv and Kr at 400 eV": 18.5, "K_sv and Kr at 400 eV": 4.5, "K_sv_GW and Kr_GW at 900 eV": -0.2}}, {"distance_Å": 2.0, "all_electrons_eV": 5.584, "VASP_eV": {"K_pv and Kr at 400 eV": 6.545, "K_sv and Kr at 400 eV": 5.757, "K_sv_GW and Kr_GW at 900 eV": 5.54}, "error_in_%": {"K_pv and Kr at 400 eV": 17.2, "K_sv and Kr at 400 eV": 3.1, "K_sv_GW and Kr_GW at 900 eV": -0.8}}, {"distance_Å": 2.2, "all_electrons_eV": 2.854, "VASP_eV": {"K_pv and Kr at 400 eV": 3.274, "K_sv and Kr at 400 eV": 2.902, "K_sv_GW and Kr_GW at 900 eV": 2.808}}]}, "run_times": ["a free atom's levels in PySCF, in r²SCAN and then Hartree–Fock, to choose its frozen core, 2 runs (1 atoms): 3 s each on 16 vCPUs (AMD EPYC, Intel Xeon).", "all-electron runs of a free atom in PySCF: a search of its configurations in r²SCAN, and then LDA, PBE0, ωB97M-V, Hartree–Fock, MP2 and CCSD(T), 2 runs (1 atoms): 10 to 12 s each on 16 vCPUs (AMD EPYC).", "all-electron runs of the pair at each distance in PySCF: a search of its configurations in r²SCAN, and then LDA, PBE0, ωB97M-V, Hartree–Fock, MP2 and CCSD(T) (2 atoms): 1,802 s on 32 vCPUs (AMD EPYC).", "a search of the pair's configurations, in all-electron Hartree–Fock in PySCF (2 atoms): 351 s on 16 vCPUs (AMD EPYC).", "all-electron r²SCAN single points without spin in PySCF, of the pair and its atoms (2 atoms): 64 s on 16 vCPUs (AMD EPYC)."]}